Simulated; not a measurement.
{"formula": "In7GaP8", "space_group": "F-43m", "property": "point defect", "of": {"defect": "P vacancy", "site": ["P", "16e", 0.875, 0.875, 0.875]}, "method": {"name": "r²SCAN+rVV10 supercell at one k-point, searched from several starting structures in PBEsol, corrected for its size, and set against HSE06's band edges", "program": "VASP 6.6.1, with our DFT code for the band edges and the permittivity, and pydefect 0.10.1 for the correction", "known_error": "Seven anion vacancies' levels were 0.6 eV from measured ones on average; formation energies were 0.5 eV off for Schottky and Frenkel pairs, nearly all in halides, and a like calculation of neutral oxygen vacancies was 0.8 eV off."}, "caution": "Some of these results are doubtful; see the notes after them.", "values": {"host_band_gap_eV": 1.41, "stable_charges": [1, 0, -1], "transition_levels": [{"charges": "+1/0", "above_valence_band_eV": 0.98, "below_conduction_band_eV": 0.42}, {"charges": "0/-1", "above_valence_band_eV": 1.03, "below_conduction_band_eV": 0.38}], "formation_energy_with_fermi_level_at_valence_band_top_eV": {"+1": 1.02, "0": 2.01, "-1": 3.04, "-2": 4.87}, "formation_energy_with_fermi_level_in_mid_gap_eV": 1.73, "growth_for_these_energies": {"favours_the_defect": "most", "chemical_potentials_from_elements_at_0_K_eV": {"P": -0.7}, "in_equilibrium_with": ["the phases into which the crystal would decompose, in its place", "elemental In", "solid GaP from the Materials Project"]}, "opposite_growth": {"chemical_potentials_from_elements_at_0_K_eV": {"P": 0.0}, "in_equilibrium_with": ["the phases into which the crystal would decompose, in its place", "elemental P"], "adds_to_formation_energy_eV": 0.7}, "unpaired_electrons": {"+1": 0, "0": 1, "-1": 0}, "capture_of_a_carrier": {"charge_before": 0, "captures": "hole", "zero_phonon_line_eV": 0.98, "relaxation_energy_eV": 0.28, "mean_phonon_energy_meV": 19, "huang_rhys_factor": 14.8, "classical_barrier_to_nonradiative_capture_eV": 0.45, "emission_peak_if_radiative_eV": 0.71, "emission_width_at_300_K_eV": 0.29}}, "structure": {"cell": {"a": 11.661}, "sites": [["In", "4a", 0, 0, 0], ["In", "24g", 0.0004, 0.25, 0.25], ["Ga", "4b", 0.5, 0.5, 0.5], ["P", "16e", 0.3804, 0.3804, 0.3804], ["P", "16e", 0.875, 0.875, 0.875]], "relaxed_in": "r²SCAN+rVV10", "starting_structure": "an ordered model of a disordered alloy, made by putting other elements into a structure from the Materials Project or the Crystallography Open Database and relaxing it with the learned potential PET-OMat"}, "ground_state": {"method": "r²SCAN+rVV10", "program": "our DFT code", "energy_above_hull_meV_per_atom": 14, "magnetic_order": "none"}, "notes_on_the_results": {"notes": ["Charges from +3 to −3 were calculated, in a supercell of 64 atoms whose images lie 11.7 Å apart. There, at one mean-value k-point, away from Γ, VASP relaxed 19 defect structures with PBEsol, and then, with r²SCAN+rVV10, the best at each charge that the defect held. A relaxation stops, often at its first step in the second functional, once it is predicted to gain under 4 meV more in the first or 8 meV in the second, and that gain is counted. One that runs out of steps may have up to 50 meV left. The size correction (after Kumagai and Oba) uses a static permittivity of 12.5. Of two sites it is on the one that is lowest at a charge of +3, by 0.32 eV in PBEsol. Its other charges were started only there, and on another site its levels may differ.", "Aligned by the mean electrostatic potential, HSE06's valence-band top lies 0.23 eV below r²SCAN+rVV10's, and its conduction-band bottom 0.16 eV above r²SCAN+rVV10's, whose gap is 1.02 eV with the supercell's settings. Unless it is said below, a deep level stays put while those edges move, so its depth changes by that edge's shift.", "At a charge of +1, its 4 nearest In (at first 2.53 Å away) move by up to 0.4 Å outwards and 0.5 Å inwards. At a charge of 0, with one unpaired electron and 35% of the atoms' spin on one In, its 4 nearest In (at first 2.53 Å away) move by 0.2 to 0.6 Å inwards. At a charge of −1, its 4 nearest In (at first 2.53 Å away) move by 0.3 to 0.5 Å inwards.", "These energies put the crystal 14 meV per atom above its competing phases of other formulas, which is within the functional's error, so it is taken as level with them, which narrows the chemical potentials' range or fixes them.", "At a charge of 0 the defect can capture a hole from the valence-band top, which frees 0.98 eV. The atoms then move, by 7.0 amu^½ Å in mass-weighted distance, and give 0.28 eV to phonons, so the emission peaks at 0.71 eV. Of that relaxation, 0.03 eV is the correction for the cell's size, mostly for the ions' polarisation beyond it. The motion and its forces are only those within the cell. By the forces that set off that motion, the phonons' mean energy is 19 meV, and so the Huang–Rhys factor is 15. That makes the band 0.17 eV wide at half its height in the cold, and 0.29 eV at 300 K. The two states' parabolas cross 0.45 eV up, which is the classical barrier to capture without light. Any error in HSE06's gap passes into these energies. Stiff modes rule the phonons' mean energy, so the Huang–Rhys factor is a lower bound. In our tests in GaN, this method's emission peaks were 0.15 to 0.9 eV too low.", "These numbers aren't settled, and are only for information. With the Fermi level at the valence-band top, the formation energy came out at 6.69 eV at a charge of −3.", "The charge 0 is stable by only 0.02 eV, which is within this method's error, so it may not be stable at all.", "The remaining notes are on the crystal's structure and ground state.", "At its size, the gap in r²SCAN+rVV10 is typically 20 to 40% too narrow, by our tests, and can be under half the real one."]}, "run_times": {"this_property": ["Our DFT code, r²SCAN single point, 2 runs (16 atoms): 5 s (3×3×3 k-mesh) and 8 s (5×5×5 k-mesh) on 4 vCPUs (AMD EPYC).", "Our DFT code, r²SCAN single point with band energies, 3 runs (16 atoms): from 6 s (3×3×3 k-mesh, bands at 2 k-points) to 12 s (3×3×3 k-mesh, bands at 22 k-points) on 4 vCPUs (AMD EPYC), summing to 28 s.", "Our DFT code, HSE06 single point (16 atoms, 4×4×4 k-mesh): 46 s on 16 vCPUs (AMD EPYC).", "Our DFT code, r²SCAN DFPT Γ-point phonons, permittivity and Born charges with their ground state (16 atoms, 4×4×4 k-mesh, 6×6×6 k-mesh for the density and further k-points of its own for the field's response): 83 s on 16 vCPUs (AMD EPYC).", "pydefect, finite-size charge corrections, 22 runs: 2 to 3 s each on 4 vCPUs (Intel Xeon), summing to 46 s.", "Its runs, timed or not, include those on the perfect crystal, and any on an element, but not those behind its hull of competing phases."]}}